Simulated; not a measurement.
{"film": "amorphous In–Ga–Zn oxide (In:Ga:Zn = 3:1:1)", "atoms_in_a_cell": {"In": 42, "Ga": 14, "Zn": 14, "O": 98}, "method": "Plane-wave PAW calculations in our DFT code, on periodic amorphous cells of about 72 metal atoms, which a learned potential quenched and r²SCAN relaxed. The other methods are single points there, and the nuclei are at rest. DD-PBE0 has 1/ε∞ of exact exchange, and HISS is a double range-separated hybrid. DD-RSH-CAM has Thomas and Fermi's range here, counting the d shells, which isn't fitted to ε(q) as the published method's is. In the gaps that share is 0.26 and that range 1.28 Å⁻¹, while for ε∞ DD-PBE0's share is 1.11 over r²SCAN's ε∞ of the cell. The structures are from the one k-point (¼, ¼, ¼), and the levels and masses from a 2×2×2 mesh that includes Γ. Permittivities are by perturbation theory, with the field on a shifted 2×2×2 mesh. The middle of the smooth cutoff is at 540 eV, or 510 in the hybrids and 570 in TASK, and the ageing's trials were at 330.", "film's_making": "The film is modelled by 8 cubic, periodic and stoichiometric cells of 168 atoms, with no surface and no hydrogen of their own. A learned potential cooled each from a melt, at 10 K/ps from 1,900 to 700 K, at no pressure. r²SCAN relaxed the cells to zero pressure, though a cube keeps a shear stress of about 1 GPa, and aged them: it put a vacancy (neutral, and +2) or a proton at each O, or a hydride beside each metal atom, relaxed, undid that and relaxed again, and kept any form that was over 0.04 eV lower with no O–O or metal–metal bond. A wider search can still find lower ones. A sputtered or ALD film isn't made so, and its structure may differ.", "definitions": "The gap is from the highest filled level to the lowest empty one. The former is a localised tail state, so it isn't a Tauc gap. An edge's zero is the electrostatic potential within 0.5 Å of the O nuclei, less the free atom's, as a mean. It depends on the PAW datasets, so only changes between films in one method mean anything. Those aren't band offsets, since the zero moves with O's neighbours, as a core level does. The mass is the mean of three at the conduction band's minimum, with no carriers. The ions' part is harmonic and at fixed strain, and one soft mode can raise it greatly, so a film's is its cells' median. A metal atom is bonded to each O within 2.65 Å for In, 2.4 for Ga and 2.5 for Zn. The number of atoms that a state is spread over is the inverse of the sum of their shares' squares. Bragg strength is the mean of the three largest |⟨exp(ik·r)⟩|², and crystal-like atoms are counted by Steinhardt's q₆, each for the more ordered of the cations and the anions. A cell that passed 0.35 or 25% was dropped.", "known_errors": "In one cell of InGaZnO₄, Γ alone gave gaps within 0.05 eV (1.1%) of this mesh's in r²SCAN, TASK, HSE06, PBE0, DD-RSH-CAM and G₀W₀, and finer meshes raised r²SCAN's ε∞ by 0.4%. G₀W₀'s gap there, at Γ, was 21% wider from HSE06 than from r²SCAN. Before any ageing, eight cells of InGaZnO₄ that were three times as large had mean gaps at Γ 11 ± 4% narrower in r²SCAN and 7 ± 2% in HSE06 than eight of this size (with standard errors). So the gap isn't converged in size, probably since a larger cell holds a deeper tail state. In r²SCAN those cells were 1.3 ± 0.8% denser, and their mean bonds 0.1 to 0.2% longer. For ten cells drawn at random across the films, r²SCAN in VASP (at 600 eV, with its own PAW datasets) gave gaps at Γ 1.2 to 2.7% narrower than our DFT code's, and pressures of 0.8 to 1.1 GPa, which our DFT code's stiffnesses turn into 0.8 to 1.2% more volume. With harder datasets, at 750 eV and Γ alone, one of them had −0.6 GPa.", "lab_check": "Against measured films, r²SCAN's densities of InGaZnO₄, In₂O₃ and Ga₂O₃ were 2.3% off and the peaks of six bond lengths 0.9% (root mean squares), within our bars of 5 and 2%. Ten measured gaps, of eight compositions from In:Ga:Zn 1:0:1 to Ga₂O₃, were compared with the nearest of ours. On average HSE06's were 21% too narrow, which misses our bar of 15%, r²SCAN's 56%, TASK's 25% and those of G₀W₀ on r²SCAN 6%, while HISS's were 8% too wide, DD-PBE0's 9% and DD-RSH-CAM's 34%. A measured gap is an extrapolated onset, which leaves out the tail states that set these. HSE06's changes with composition were off by 18% of the measured changes (0.14 eV), within our bar of 50%. With no bar set, for InGaZnO₄ and Ga₂O₃ the root of DD-PBE0's ε∞ was 3 to 5% under the refractive index at 620 to 980 nm, and that ε∞ with the ions' part was 1 and 10% over the static permittivity. The masses and edges weren't checked.", "cell": 4, "structure_in_r²SCAN": {"cube's_side_Å": 13.0071, "positions_Å": ["In 3.518 5.865 3.497", "In 10.082 4.993 2.434", "In 0.429 4.958 2.867", "In 12.113 4.568 8.592", "In 9.124 7.654 11.460", "In 1.896 12.848 9.544", "In 5.496 8.751 4.163", "In 3.671 5.159 11.056", "In 3.935 11.711 4.351", "In 9.172 8.101 4.578", "In 4.721 1.966 11.404", "In 5.628 12.952 9.020", "In 9.112 11.129 7.227", "In 1.856 10.328 0.958", "In 5.522 1.405 3.257", "In 6.553 4.200 2.353", "In 8.499 4.812 8.538", "In 8.614 2.374 4.247", "In 2.236 3.329 9.033", "In 5.419 3.937 8.253", "In 0.426 12.198 3.133", "In 7.442 7.292 1.970", "In 6.806 0.771 6.186", "In 7.601 11.287 4.011", "In 7.041 4.868 11.691", "In 11.805 1.633 10.835", "In 3.957 7.045 6.560", "In 11.803 2.631 4.230", "In 12.573 2.372 0.981", "In 10.300 7.945 7.655", "In 6.316 5.178 5.321", "In 6.060 8.576 12.430", "In 8.231 2.037 10.528", "In 3.243 3.447 0.899", "In 4.805 7.874 9.370", "In 12.422 9.918 5.742", "In 3.600 1.359 6.766", "In 2.083 4.303 5.918", "In 4.139 11.228 11.212", "In 12.132 7.432 10.318", "In 2.423 10.440 7.437", "In 10.291 1.906 7.635", "Ga 11.630 7.066 0.629", "Ga 3.237 0.374 1.365", "Ga 2.522 8.314 11.202", "Ga 12.260 8.104 3.266", "Ga 0.433 10.393 10.832", "Ga 5.068 10.971 1.423", "Ga 10.916 5.136 5.660", "Ga 8.059 2.217 0.847", "Ga 7.262 7.921 7.218", "Ga 4.999 6.011 0.523", "Ga 2.017 1.759 3.801", "Ga 0.569 7.408 6.789", "Ga 1.796 6.851 0.699", "Ga 7.224 10.055 9.677", "Zn 10.554 10.912 3.535", "Zn 8.403 10.338 0.690", "Zn 12.013 11.595 8.214", "Zn 5.531 10.703 7.077", "Zn 0.286 4.632 11.944", "Zn 0.388 1.906 7.163", "Zn 2.138 9.014 4.168", "Zn 10.373 4.692 11.841", "Zn 11.519 10.331 0.615", "Zn 10.027 0.014 2.179", "Zn 0.450 12.768 12.652", "Zn 10.260 10.335 10.512", "Zn 9.990 12.805 12.407", "Zn 10.793 12.993 5.463", "O 12.065 2.354 8.873", "O 1.562 12.594 1.239", "O 0.239 10.771 12.644", "O 5.935 11.234 10.175", "O 6.383 6.040 3.457", "O 11.095 8.013 12.106", "O 10.469 6.910 5.774", "O 0.224 6.336 12.932", "O 8.824 10.761 9.284", "O 11.909 6.385 2.658", "O 7.263 0.428 4.076", "O 11.803 0.718 0.002", "O 5.046 6.161 8.231", "O 1.753 4.224 10.811", "O 12.270 6.826 8.017", "O 11.017 9.979 7.286", "O 0.346 8.146 4.810", "O 8.892 5.649 10.896", "O 2.184 10.899 10.429", "O 1.180 10.125 2.864", "O 1.916 2.105 5.601", "O 3.421 1.963 2.560", "O 9.330 11.516 5.149", "O 10.469 4.449 7.326", "O 12.053 8.685 1.519", "O 1.171 3.749 0.983", "O 3.562 3.500 7.293", "O 10.302 1.122 3.768", "O 2.283 8.502 0.023", "O 6.112 7.429 5.876", "O 12.595 4.561 4.989", "O 8.670 1.707 6.247", "O 8.158 8.357 0.279", "O 6.419 10.512 0.324", "O 1.969 6.337 6.513", "O 3.148 5.803 0.030", "O 4.865 3.870 12.411", "O 9.322 2.977 9.109", "O 10.549 12.739 7.505", "O 9.902 0.773 10.772", "O 8.619 3.377 2.243", "O 3.669 7.788 4.439", "O 4.403 10.101 2.876", "O 6.915 5.498 0.732", "O 0.648 0.648 10.965", "O 0.287 1.546 3.055", "O 4.769 12.661 2.225", "O 8.912 0.643 0.778", "O 0.920 11.843 7.969", "O 11.738 3.661 2.352", "O 8.591 8.995 6.446", "O 3.388 1.524 12.944", "O 3.652 11.252 0.224", "O 5.391 7.709 1.238", "O 6.443 1.083 10.650", "O 11.593 11.754 2.076", "O 10.959 9.147 4.155", "O 3.879 0.185 10.366", "O 11.884 5.388 10.472", "O 9.954 4.069 4.468", "O 11.965 11.094 10.089", "O 2.022 1.411 8.219", "O 10.317 5.737 0.484", "O 6.906 3.999 9.793", "O 2.121 4.176 3.805", "O 7.299 8.566 10.735", "O 0.811 3.932 7.614", "O 4.156 3.382 9.898", "O 12.215 11.732 4.814", "O 9.947 10.842 12.475", "O 8.255 3.174 12.293", "O 7.065 4.355 6.996", "O 0.729 9.165 7.215", "O 9.108 6.732 3.038", "O 8.880 11.228 2.369", "O 6.536 3.163 4.253", "O 4.073 11.963 7.668", "O 1.790 6.655 2.506", "O 6.290 2.247 1.469", "O 4.220 5.236 5.364", "O 11.814 1.704 6.093", "O 5.826 10.707 5.111", "O 5.561 1.618 7.701", "O 2.758 10.396 5.398", "O 0.793 8.610 10.551", "O 7.467 8.992 3.496", "O 8.461 6.834 8.070", "O 11.799 3.323 12.150", "O 4.314 9.082 11.112", "O 2.275 12.886 3.863", "O 5.511 6.439 11.643", "O 4.487 4.792 1.991", "O 10.332 8.386 9.717", "O 6.340 9.191 8.237", "O 4.760 0.610 5.149", "O 7.053 12.078 7.420", "O 3.736 8.802 7.760", "O 3.019 6.919 10.160"], "greatest_shear_stress_from_being_held_cubic_GPa": 1.5}, "network_in_r²SCAN": {"percent_of_atoms_by_their_number_of_bonds": {"In": {"5": 48, "6": 52}, "Ga": {"4": 86, "5": 14}, "Zn": {"4": 71, "5": 29}, "O": {"3": 43, "4": 57}}, "bonds'_quartiles_Å": {"In–O": [2.107, 2.156, 2.226], "Ga–O": [1.835, 1.869, 1.895], "Zn–O": [1.954, 2.008, 2.093]}, "percent_of_linked_polyhedra_that_share": {"a corner": 74, "an edge": 26, "a face": 0}, "radius_of_a_cell's_widest_void_to_the_nuclei_Å": 2.5, "Bragg_strength": 0.21, "percent_of_crystal-like_atoms": 2, "mean_Bader_charges_e": {"In": 1.93, "Ga": 1.93, "Zn": 1.31, "O": -1.29}}, "edge_states_in_HSE06": {"highest_filled": {"atoms_that_it_is_spread_over": 18, "percent_on": {"In": 3, "Ga": 1, "Zn": 11, "O": 85}}, "lowest_empty": {"atoms_that_it_is_spread_over": 153, "percent_on": {"In": 34, "Ga": 7, "Zn": 8, "O": 52}}}, "warnings_on_these_values": ["permittivities: soft_polar_mode"], "values": {"gap, in eV": {"r²SCAN": 1.3, "TASK": 2.23, "HSE06": 2.39, "HISS": 3.3, "DD-PBE0": 3.17, "DD-RSH-CAM": 3.94, "G₀W₀ on r²SCAN": 2.7}, "valence edge against a reference at the O atoms, in eV": {"r²SCAN": -10.36, "TASK": -10.87, "HSE06": -11.18, "HISS": -12.2, "DD-PBE0": -11.66, "DD-RSH-CAM": -12.45}, "conduction edge against a reference at the O atoms, in eV": {"r²SCAN": -9.06, "TASK": -8.64, "HSE06": -8.79, "HISS": -8.9, "DD-PBE0": -8.49, "DD-RSH-CAM": -8.51}, "electron's effective mass, in m₀": {"r²SCAN": 0.216, "TASK": 0.27, "HSE06": 0.241}, "optical permittivity ε∞": {"r²SCAN": 4.24, "DD-PBE0": 3.83}, "ions' part of the static permittivity": {"r²SCAN": 9.9}, "density, in g/cm³": {"r²SCAN": 6.25}, "mean In–O bond, in Å": {"r²SCAN": 2.18}, "mean Ga–O bond, in Å": {"r²SCAN": 1.877}, "mean Zn–O bond, in Å": {"r²SCAN": 2.028}, "mean number of bonds of In": {"r²SCAN": 5.52}, "mean number of bonds of Ga": {"r²SCAN": 4.14}, "mean number of bonds of Zn": {"r²SCAN": 4.29}, "mean number of bonds of O": {"r²SCAN": 3.57}}, "ageing_in_r²SCAN": {"trials": 417, "of_which_lowered_the_cell": 3, "lower_forms_taken": 3, "each_cell's_fall_in_energy_eV": [0.55], "like_trials_afterwards_at_random_sites": 24, "falls_of_over_0.04_eV_in_those": []}, "note_on_the_runs": "A run of the ageing, or of its test, holds dozens to hundreds of relaxations, of which only the longest gives the steps and atoms below. A figure in a warning there is one run's.", "run_times": ["anneals by molecular dynamics, and relaxations with a learned potential, and not DFT, 7 runs (168 atoms): 155 to 1,189 s each on one shared H100.", "r²SCAN relaxation of the atoms and the volume, in our DFT code (168 atoms): 40 s on 16 vCPUs (AMD EPYC).", "r²SCAN relaxations that age the cell, in our DFT code, 2 runs (167 to 169 atoms): 406 to 1,217 s each on one H200.", "r²SCAN relaxation of the atoms and the volume, in our DFT code (168 atoms): 9 s on one H200.", "permittivities by perturbation theory, in r²SCAN and then DD-PBE0, in our DFT code (168 atoms): 182 s on one H200.", "single points in r²SCAN, TASK, HSE06, HISS, DD-PBE0, DD-RSH-CAM, with the search for lower states, in our DFT code (168 atoms): 207 s on one H200.", "G₀W₀ on r²SCAN, in our DFT code (168 atoms): 44 s on one H200.", "effective masses by perturbation theory, in r²SCAN, TASK and HSE06, in our DFT code (168 atoms): 24 s on one H200.", "r²SCAN relaxations that test the cell's ageing, in our DFT code (167 atoms): 91 s on one H200."]}